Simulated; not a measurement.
{"formula": "RbNiPaSe3", "space_group": "Cmcm", "property": "relaxed structure and formation energy", "method": {"name": "r²SCAN+rVV10", "program": "dft", "known_error": "On compounds of Pa to Cm in our tests, with or without rVV10, it missed over 50 measured formation enthalpies by 0.07 to 0.08 eV per atom and 147 volumes by 2.2% on average. Its competing phases and elements may have used any of our builds. Put on one zero, their energies agreed within 0.13 meV per atom in nine of ten, but about one magnetic run in fifty ended in another state."}, "notes": ["A learned potential took the relaxation's first steps, and DFT finished it. No distortion of lower symmetry was looked for, except any that an order of spins or orbitals brings, so the crystal may be unstable against one.", "The values with spin–orbit coupling rest on a further run, with no atom moved. All the others leave it out. With Pa to Cm we haven't tested the coupling's effect on the formation energy against measurement, and it can differ much between functionals and between programs.", "The hull is built from a list of measured and predicted phases of these elements, in the same method. Most of those were relaxed by a learned potential and then loosely by DFT, which in a few left the potential's cell as it was.", "In our tests the cohesive energies of 22 transition metals missed by 0.4 eV per atom on average, and a compound carries its elements' errors in proportion.", "In our tests the cohesive energies of Th to Cm missed by up to 1 eV per atom.", "A label such as Se1 counts that element's sites, in the structure's order.", "Our list of phases has no other structure of this formula, so none was compared.", "Few compounds of Pa have been made, so a missing competing phase is likelier than usual.", "Protactinium has no stable isotope, so this crystal is radioactive.", "With spin–orbit coupling a gap in r²SCAN+rVV10 is usually too narrow, so it needn't be nearer the real one than the gap without."], "caution": "Some of these results are doubtful; see the notes after them.", "structure": {"cell": {"a": 4, "b": 15.139, "c": 10.347}, "sites": [["Rb", "4c", 0, 0.2584, 0.25], ["Ni", "4c", 0, 0.5276, 0.25], ["Pa", "4a", 0, 0, 0], ["Se", "4c", 0, 0.9373, 0.25], ["Se", "8f", 0, 0.3771, 0.5665]], "relaxed_in": "r²SCAN+rVV10", "before_relaxation": {"source": "a calculated one from the Alexandria database", "space_group": "Cmcm", "cell": {"a": 4.049, "b": 15.64, "c": 10.419}, "sites": [["Rb", "4c", 0, 0.2567, 0.25], ["Ni", "4c", 0, 0.524, 0.25], ["Pa", "4a", 0, 0, 0], ["Se", "4c", 0, 0.9365, 0.25], ["Se", "8f", 0, 0.3817, 0.5676]]}}, "values": {"formation_energy_eV_per_atom": -1.366, "energy_above_hull_meV_per_atom": 0, "cohesive_energy_eV_per_atom": 4.82, "band_gap_eV": 0.53, "gap_is_direct": false, "least_direct_gap_eV": 0.57, "density_g_per_cm3": 6.49, "volume_Å3_per_atom": 26.11, "magnetic_order": "none", "formation_energy_with_spin_orbit_eV_per_atom": -1.374, "band_gap_with_spin_orbit_eV": 0.38, "least_direct_gap_with_spin_orbit_eV": 0.49, "dimensions_of_bonding": 3, "is_polar": false, "nearest_neighbours_Å": {"Ni–Se": 2.39, "Pa–Se": 2.76, "Rb–Se": 3.37}, "neighbours": {"Rb": "8 Se (2 at 3.37, 4 at 3.44 and 2 at 3.73 Å)", "Ni": "4 Se (2 at 2.39 and 2 at 2.42 Å) and 4 Pa at 3.30 Å [NiSe₄ tetrahedron]", "Pa": "6 Se (2 at 2.76 and 4 at 2.82 Å) and 4 Ni at 3.30 Å [PaSe₆ octahedron]", "Se1": "2 Ni at 2.42 Å (111° apart), 2 Pa at 2.76 Å and 2 Rb at 3.37 Å", "Se2": "1 Ni at 2.39 Å, 2 Pa at 2.82 Å and 3 Rb (2 at 3.44 and 1 at 3.73 Å)"}, "lowest_mixture_of_other_formulas": [{"formula": "RbPaSe3", "space_group": "Cmcm", "share_of_atoms": 0.833, "formation_energy_eV_per_atom": -1.597, "structure_is_from": "our own calculations"}, {"formula": "Ni", "share_of_atoms": 0.167}], "energy_above_that_mixture_meV_per_atom": -35}, "notes_on_the_results": {"notes": ["With a gap as narrow as this crystal's, r²SCAN+rVV10 can put the wrong valley lowest, as it does in Ge.", "Through its 4 Se, Ni shares edges with 4 Pa, and corners with 2 Ni (Ni–Se–Ni 111°). Through its 6 Se, Pa shares edges with 4 Ni and 2 Pa, and corners with 2 Pa (Pa–Se–Pa 140°). That count leaves out Rb.", "The formation energy is relative to bcc Rb, ferromagnetic fcc Ni, tetragonal Pa and trigonal Se.", "The relaxed crystal is itself among the listed phases, one from Alexandria.", "No lower state came from starting with parallel spins.", "The band gap is indirect, from the zone-boundary point k = (0, 1, 0) to the zone-boundary point k = (0.5, 0.5, 0). The least direct gap lies at the zone-boundary point k = (0, 1, 0). Here k is in the reciprocal axes of the conventional cell.", "Spin–orbit coupling changes the gap by at most a third, and on average narrows the direct gaps by under a third of the least one, so the bands are taken not to be inverted by it.", "At its size, the gap in r²SCAN+rVV10 is typically 20 to 40% too narrow, by our tests, and can be under half the real one."]}, "run_times": {"relaxation_and_ground_state": ["The learned potential PET-OMat, first guess at the structure, which DFT may not use (12 atoms): 8 s on 4 vCPUs (AMD EPYC).", "r²SCAN+rVV10 single point, 6 runs (12 atoms): from 9 s (40 k-points, light settings) to 42 s (48 k-points, spin-polarised) on 4 vCPUs (Intel Xeon), summing to 2.0 min.", "r²SCAN+rVV10 relaxation (12 atoms, 81 k-points, 5 steps): 7 s on 16 vCPUs (AMD EPYC).", "r²SCAN+rVV10 single point with band energies (12 atoms, 80 k-points, bands at 100 k-points): 9 s on 16 vCPUs (AMD EPYC).", "r²SCAN+rVV10 single point with band energies (12 atoms, 80 k-points, bands at 18 k-points): 24 s on 4 vCPUs (Intel Xeon).", "r²SCAN+rVV10+SOC single point with band energies, 2 runs (12 atoms, 40 k-points): 27 s (bands at 12 k-points) and 28 s (with a search for the band edges over many further k-points) on 16 vCPUs (Intel Xeon).", "Together these used 29 vCPU-minutes."]}}